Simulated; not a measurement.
{"formula": "SrSeF6", "space_group": "R-3m", "property": "electric field gradients and quadrupole couplings", "method": {"name": "r²SCAN", "program": "dft", "known_error": "In our tests on 74 crystals, 83 quadrupole couplings of various elements lay typically 10% from the measured ones, and within 25% four times in five, though small ones can be far off."}, "notes": ["The gradients are for atoms at rest. Vzz is the tensor's principal value of largest size. A coupling is the size of eQVzz/h, for the isotope's tabulated quadrupole moment Q (Stone, IAEA, INDC(NDS)-0833, 2021).", "The remaining notes are on the crystal's structure and ground state.", "The gap of a halide in r²SCAN is typically 25 to 35% too narrow, by our tests."], "structure": {"cell": {"a": 7.254, "c": 7.093}, "sites": [["Sr", "3a", 0, 0, 0], ["Se", "3b", 0, 0, 0.5], ["F", "18h", 0.1203, 0.8797, 0.6714]], "relaxed_in": "r²SCAN", "starting_structure": "a calculated one from the Alexandria database"}, "values": {"sites": {"Sr": {"Vzz_1e21_V_per_m2": 2.76, "asymmetry": 0.0, "Vzz_axis": "along c", "isotope": "87Sr", "quadrupole_coupling_size_MHz": 20.4, "highest_NQR_line_MHz": 3.4}, "Se": {"Vzz_1e21_V_per_m2": 0.34, "asymmetry": 0.01}, "F": {"Vzz_1e21_V_per_m2": 12.8, "asymmetry": 0.36}}}, "ground_state": {"method": "r²SCAN", "program": "dft", "energy_above_hull_meV_per_atom": 93, "magnetic_order": "none"}, "notes_on_the_results": {"notes": ["The remaining notes are on the crystal's structure and ground state.", "The crystal's relaxation began in space group C2/m with 8 atoms in the primitive cell, and ended within 0.03 Å of the higher symmetry of space group R-3m."]}, "run_times": {"this_property": ["r²SCAN single point with electric field gradients (8 atoms, 360 k-points): 11 s on 4 vCPUs (AMD EPYC)."]}}